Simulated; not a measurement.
{"case": "As in place of Si at the interface of TiN(001) on Si(001)", "method": "The results below are calculated by density functional theory, and not measured. Each follows the name of its functional. The learned potential PET-MAD relaxed 184 starting structures. From its lowest, undistorted sites and displacements of the best, r²SCAN in our DFT code (PAW, 500 eV, Gaussian smearing of 0.1 eV) relaxed 23 to 0.02 eV/Å on a shifted 3×3 k-mesh, and gave the listed sites' values on 5×5. The slab has a dipole correction. Its two ends are held, at the distance that PET-MAD's relaxation or else the clean cell gave, unless r²SCAN's stress across it was over 0.3 GPa and so reset that. HSE06, also in our DFT code, ran on the whole cell at r²SCAN's structures. Its value is its difference from r²SCAN on 2×2, added to r²SCAN's. Taking that on 2×2 with another shift instead moves the energies and shifts that are given by up to 0.02 eV. For 4 of HSE06's sites our DFT code warned that a state with a gap or unpaired electrons might lie lower, which wasn't pursued. Band edges are the bulk crystal's in the same functional, placed in the cell by the potential at its atoms. For the lower density, only each region's lowest site, and any undistorted rival of a distorted one, were relaxed again by r²SCAN in a wider cell, with spin where they had it and values on 3×3. The meshes leave a change of under about 0.03 eV between the densities unresolved. A site has spin only where a moment is given. Nothing has spin–orbit coupling.", "check_against_measurements": "This method failed its check against measurements: r²SCAN missed 14 segregation and partition energies at silicides and germanides by 0.46 eV (root mean square), against 0.28 eV for guessing zero, though nearly all of those rest on one study each and about half weren't at equilibrium. Its shifts at the lowest site missed 22 measured changes in the effective barrier, mostly at unknown densities of dopant, by 0.26 eV, against 0.29 eV for guessing no change, and had the right sign for only 11 of the 15 that were 0.1 eV or more. No measurement tested the segregation energy from the semiconductor's interior, which site is lowest, the barriers themselves, or any value in HSE06 or at the lower density.", "numerical_checks": "In 24 cases at contacts, r²SCAN single points in VASP came within 0.08 eV of our DFT code's for one segregation energy each and any shift, and a finer k-mesh moved those by up to 0.04 eV. A longer search found no lower site for that energy but for a form of Se in Si that only a dense sheet can take. A slab thinner by a fifth moved four dopants' energies at one contact by up to 0.07 eV from the semiconductor's interior and 0.13 eV from the metal's.", "limits": "This is one ordered interface at 0 K, with one dopant atom in each cell. It has no steps, dislocations, vacancies, clusters or second phases, which can dominate a real sample, and nothing tests whether so much of the dopant would dissolve.", "interface": "Calculated figures here are r²SCAN's, unless another method is named. TiN (rock salt, space group Fm-3m, with a = 4.23 Å before straining) is laid with its (001) face on Si(001), and its [1 0 0] direction along the semiconductor's [3 1 0]. The semiconductor has r²SCAN's own lattice, and the contact is strained to fit it, by +1.7% both along that direction and across it. That leaves it under a mean tension of 7.1 GPa, which a relaxed film lacks. That stress lowers a dopant's energy inside the contact by about 0.22 eV for each 5 Å³ that it adds, and does the opposite for one that shrinks the crystal. This orientation was picked because it fits a small cell, and needn't be the one in which a real film grows. The Si ends in a plane of 5 Si, with 2 bonds between those atoms. The next plane has 8 Ti and 8 N, and the one over it 8 Ti and 8 N. The bonds from the semiconductor to the contact, up to 1.2 times the sum of the covalent radii, are 6 Si–Ti of 2.56 to 2.91 Å and 2 Si–N of 1.84 to 1.86 Å. The slab has 30 Å of the semiconductor under 15 Å of the contact. The contact's far face is held on the strained crystal's sites, and is bare. Hydrogen closes every bond of the semiconductor's far face. The learned potential PET-MAD searched over where the contact begins and how the two lie, and r²SCAN relaxed 2 of its lowest structures. The lowest of those was taken. Short anneals with that potential then found no lower arrangement of the same atoms, and in r²SCAN another is only 0.18 eV higher. The search may have missed a lower structure, and kept only abrupt ones, so any mixing or further reaction of the two crystals is left out. The structure wasn't compared with a measured one.", "definitions": "The segregation energy is that of the cell with As on the lowest site found at the interface, less that with it on the lowest found in one side's interior, both in place of Si. It is negative where the dopant prefers the interface, which reaches from about 4.0 Å under the boundary to 4.3 Å over it. The boundary is the height at which Si, below, meets TiN. The energies in sites count from that lowest site at the interface. Every cell is neutral and has one dopant, so in an interior too the dopants form a sheet. Its carriers can pass to the other side, 1 to 2 nm away, so that reference isn't a bulk crystal's at a set Fermi level. The shift is the doped cell's barrier for electrons less the clean cell's, from the electrostatic potential at the deep atoms of each side, so that it includes any band bending in the first 1 to 2 nm. The barrier for holes changes by as much the other way. A barrier lies between the Fermi level and a band edge of bulk Si, and is negative where the Fermi level is in that band. As was also tried as an interstitial, with DFT only where the potential put that near the lowest. Sites that replace different atoms are compared at the chemical potentials that the crystals Si and TiN set. It wasn't tried in place of Ti or N, where it may lie lower.", "warnings": ["HSE06 had a coarse k-mesh here, on which other contacts' shifts were up to about 0.1 eV off.", "Some of these results are doubtful; see the notes after them."], "dopant_density_in_1e14_per_cm2": 1.35, "segregation_energy_eV": {"from the interior of Si": {"r2SCAN": -1.41, "HSE06": -1.5}}, "electron_barrier_shift_eV": {"r2SCAN": -0.24, "HSE06": -0.3}, "lowest_site_at_the_interface": {"relaxed_in": "r2SCAN", "place": "the first atomic layer of Si", "sort": "in place of Si", "height_over_the_boundary_A": -1.4, "neighbours": "3 Si at 2.37 to 2.45 Å and 1 Ti at 2.62 Å", "replaces_atom": 115}, "barriers_eV": {"r2SCAN": {"clean": {"for electrons": 0.54, "for holes": 0.24}, "doped": {"for electrons": 0.3, "for holes": 0.48}}, "HSE06": {"clean": {"for electrons": 0.68, "for holes": 0.47}, "doped": {"for electrons": 0.38, "for holes": 0.77}}}, "at_a_lower_density_in_r2SCAN": {"dopant_density_in_1e14_per_cm2": 0.67, "segregation_energy_eV": {"from the interior of Si": -1.36}, "electron_barrier_shift_eV": -0.12, "neighbours_at_the_interface": "3 Si at 2.37 to 2.44 Å and 1 Ti at 2.61 Å"}, "sites": [{"relaxed_in": "r2SCAN", "place": "the interior of Si", "sort": "in place of Si", "height_over_the_boundary_A": -16.0, "neighbours": "4 Si at 2.43 Å", "replaces_atom": 54, "counts_as_the_interface": false, "energy_eV": {"r2SCAN": 1.41, "HSE06": 1.5}, "raises_the_upper_ends_levels_against_the_lowers_by_eV": {"r2SCAN": 0.61}}, {"relaxed_in": "r2SCAN", "place": "the seventh atomic layer of Si", "sort": "in place of Si", "height_over_the_boundary_A": -9.2, "neighbours": "4 Si at 2.43 Å", "replaces_atom": 69, "counts_as_the_interface": false, "energy_eV": {"r2SCAN": 1.28}, "raises_the_upper_ends_levels_against_the_lowers_by_eV": {"r2SCAN": 0.57}}, {"relaxed_in": "r2SCAN", "place": "the third atomic layer of Si", "sort": "in place of Si", "height_over_the_boundary_A": -3.9, "neighbours": "4 Si at 2.36 to 2.44 Å", "replaces_atom": 113, "counts_as_the_interface": true, "energy_eV": {"r2SCAN": 0.87, "HSE06": 0.85}, "electron_barrier_shift_eV": {"r2SCAN": -0.46, "HSE06": -0.54}}, {"relaxed_in": "r2SCAN", "place": "the first atomic layer of Si", "sort": "in place of Si", "height_over_the_boundary_A": -1.4, "neighbours": "3 Si at 2.37 to 2.46 Å and 1 Ti at 2.65 Å", "replaces_atom": 120, "counts_as_the_interface": true, "energy_eV": {"r2SCAN": 0.26}, "electron_barrier_shift_eV": {"r2SCAN": -0.12}}, {"relaxed_in": "r2SCAN", "place": "the first atomic layer of Si", "sort": "in place of Si", "height_over_the_boundary_A": -1.4, "neighbours": "3 Si at 2.37 to 2.45 Å and 1 Ti at 2.62 Å", "replaces_atom": 115, "counts_as_the_interface": true, "energy_eV": {"r2SCAN": 0.0, "HSE06": 0.0}, "electron_barrier_shift_eV": {"r2SCAN": -0.24, "HSE06": -0.3}}, {"relaxed_in": "r2SCAN", "place": "the first atomic layer of Si", "sort": "in place of Si", "height_over_the_boundary_A": -1.3, "neighbours": "3 Si at 2.38 to 2.45 Å and 1 Ti at 2.61 Å", "replaces_atom": 125, "counts_as_the_interface": true, "energy_eV": {"r2SCAN": 0.05, "HSE06": 0.05}, "electron_barrier_shift_eV": {"r2SCAN": -0.25, "HSE06": -0.31}}, {"relaxed_in": "r2SCAN", "place": "the first atomic layer of Si", "sort": "in place of Si", "height_over_the_boundary_A": -1.2, "neighbours": "2 Si at 2.34 to 2.40 Å and 2 Ti at 2.71 to 2.92 Å", "replaces_atom": 110, "moved_off_that_site_A": 0.6, "counts_as_the_interface": true, "energy_eV": {"r2SCAN": 0.18}, "electron_barrier_shift_eV": {"r2SCAN": 0.18}}], "change_in_an_electrons_potential_energy": {"about": "In r²SCAN, with the dopant on that lowest site: the median over the other atoms in slices of 4 Å, against the deep atoms of Si.", "height_over_the_boundary_A": [-30, -26, -21, -18, -15, -11, -6, -2, 2, 6, 11, 15], "eV": [0.0, 0.0, 0.0, 0.0, 0.0, 0.0, -0.01, 0.0, 0.24, 0.24, 0.24, 0.24]}, "structures": {"about": "Cartesian positions in Å, both relaxed in r²SCAN. The doped one has the lowest site at the interface, and began from PET-MAD's relaxed structure. Atoms count from 1.", "cell": [[3.8496, 7.6993, 0.0], [-7.6993, 3.8496, 0.0], [0.0, 0.0, 61.0836]], "boundary_z": 38.74, "held_atoms": [1, 2, 9, 10, 17, 18, 25, 26, 33, 34, 41, 42, 43, 44, 45, 46, 47, 48, 49, 50, 180, 181, 182, 183, 190, 191, 192, 193, 200, 201, 202, 203, 210, 211, 212, 213, 220, 221, 222, 223, 230, 231, 232, 233, 240, 241, 242, 243, 250, 251, 252, 253], "clean": ["Si 1.914 4.133 7.873", "Si -3.861 3.785 9.159", "Si -3.861 5.714 10.517", "Si -1.936 1.902 11.876", "Si -1.936 3.827 13.236", "Si -3.861 11.524 14.596", "Si -0.011 1.899 15.957", "Si -1.936 9.599 17.317", "Si 1.914 7.982 7.873", "Si -3.861 7.634 9.159", "Si -3.861 9.564 10.517", "Si -1.936 5.752 11.876", "Si -1.936 7.677 13.236", "Si -0.011 3.824 14.596", "Si -0.011 5.749 15.957", "Si -5.786 5.750 17.317", "Si -1.936 4.133 7.873", "Si -3.861 11.484 9.159", "Si -0.011 1.864 10.517", "Si -1.936 9.601 11.876", "Si -5.786 3.827 13.236", "Si -0.011 7.674 14.596", "Si -0.011 9.599 15.957", "Si 1.914 5.750 17.317", "Si -1.936 7.982 7.873", "Si -0.011 3.785 9.159", "Si -0.011 5.714 10.518", "Si -5.786 5.752 11.876", "Si 1.914 3.827 13.236", "Si -3.861 3.824 14.596", "Si -3.861 5.749 15.957", "Si -1.936 1.900 17.317", "Si -5.786 4.133 7.873", "Si -0.011 7.634 9.159", "Si -0.011 9.563 10.517", "Si 1.914 5.752 11.876", "Si 1.914 7.677 13.236", "Si -3.861 7.674 14.596", "Si -3.861 9.599 15.957", "Si -1.936 5.750 17.317", "H 1.915 5.606 7.671", "H -5.786 7.416 6.500", "H -1.936 1.756 7.670", "H 1.914 7.415 6.500", "H -1.935 3.566 6.500", "H -1.937 5.606 7.671", "H -1.935 9.455 7.669", "H -1.936 7.415 6.500", "H -5.785 5.606 7.670", "H -5.785 3.566 6.500", "Si -5.786 3.825 18.677", "Si -0.011 7.674 20.039", "Si -0.011 9.599 21.399", "Si 1.915 5.751 22.760", "Si 1.915 7.676 24.121", "Si -3.861 7.675 25.482", "Si -3.862 9.599 26.844", "Si -1.931 5.741 28.196", "Si -1.934 7.659 29.558", "Si -0.016 3.816 30.934", "Si 1.914 3.825 18.678", "Si -3.861 3.825 20.038", "Si -3.861 5.749 21.398", "Si -1.936 1.901 22.760", "Si -1.936 3.825 24.122", "Si -3.859 11.525 25.483", "Si -0.005 1.902 26.842", "Si -1.939 9.595 28.207", "Si -5.783 3.824 29.566", "Si -0.009 7.675 30.918", "Si 1.913 7.675 18.677", "Si -3.861 7.674 20.038", "Si -3.861 9.600 21.397", "Si -1.937 5.749 22.760", "Si -1.938 7.676 24.118", "Si -0.008 3.824 25.478", "Si -0.011 5.751 26.834", "Si -5.781 5.755 28.209", "Si 1.908 3.840 29.565", "Si -3.853 3.817 30.923", "Si -1.936 3.825 18.677", "Si 3.838 7.675 20.037", "Si -0.012 1.901 21.398", "Si -1.937 9.600 22.758", "Si -5.787 3.825 24.118", "Si -0.014 7.677 25.477", "Si -0.017 9.600 26.839", "Si 1.908 5.758 28.200", "Si 1.912 7.689 29.554", "Si -3.861 7.680 30.913", "Si -1.936 7.675 18.678", "Si -0.011 3.826 20.038", "Si -0.011 5.750 21.400", "Si -5.786 5.750 22.758", "Si -5.783 7.674 24.118", "Si -3.864 3.826 25.480", "Si -3.860 5.749 26.842", "Si -1.937 1.904 28.191", "Si -1.932 3.818 29.560", "Si 3.833 7.691 30.916", "Si -0.006 5.750 32.273", "Si -5.789 5.695 33.697", "Si -5.741 7.621 35.017", "Si -3.733 3.901 36.482", "Si -2.963 5.871 37.786", "Si -0.008 9.591 32.292", "Si 1.953 5.672 33.599", "Si 1.962 7.546 34.968", "Si -3.819 7.685 36.459", "Si -4.519 9.461 37.886", "Si -3.897 5.752 32.265", "Si -1.945 1.863 33.666", "Si -1.974 3.901 34.882", "Si 3.793 7.596 36.510", "Si -0.721 1.951 37.392", "Si -3.832 9.616 32.261", "Si -1.969 5.829 33.581", "Si -1.963 7.769 34.954", "Si -0.063 3.838 36.191", "Si -0.361 5.757 37.490", "Si -0.013 1.894 32.314", "Si -1.927 9.694 33.662", "Si -5.761 3.837 35.187", "Si -0.009 7.681 36.215", "Si -3.103 1.850 37.394", "Ti -3.265 11.116 39.940", "N -3.273 6.156 39.576", "Ti -4.254 9.092 41.889", "N -4.216 4.264 41.935", "Ti -5.172 7.151 44.004", "N -1.339 10.040 44.079", "Ti -2.174 8.205 39.939", "N -2.282 3.321 39.925", "Ti -3.243 6.187 41.915", "N 0.590 9.084 41.991", "Ti -4.233 4.269 44.041", "N -0.373 7.150 44.073", "Ti 0.635 9.079 39.910", "N 0.604 4.201 39.901", "Ti -0.355 7.158 41.972", "N -0.377 2.329 41.990", "Ti -1.345 5.231 44.060", "N 2.508 8.107 44.085", "Ti 1.414 6.198 39.751", "N -6.136 5.215 39.842", "Ti 0.592 4.277 41.978", "N -3.269 11.005 41.937", "Ti -0.367 2.331 44.083", "N -4.231 9.076 44.028", "Ti -5.302 7.080 39.928", "N -1.349 10.057 39.869", "Ti -6.168 5.240 41.971", "N -2.304 8.118 41.919", "Ti -3.266 10.995 44.045", "N -3.260 6.191 44.039", "Ti -4.230 4.161 39.938", "N -0.396 7.240 39.908", "Ti -1.325 10.029 41.971", "N -1.330 5.224 41.949", "Ti -2.305 8.112 44.018", "N -2.299 3.304 44.088", "Ti -1.272 5.145 39.907", "N 2.490 8.087 39.914", "Ti -2.272 3.283 42.001", "N 1.547 6.181 41.914", "Ti 0.589 9.085 44.088", "N 0.589 4.263 44.076", "Ti -0.381 2.341 39.912", "N -4.165 9.104 39.673", "Ti 2.481 8.090 41.983", "N -5.184 7.148 41.913", "Ti 1.546 6.180 44.089", "N -6.149 5.225 44.077", "Ti -6.142 5.226 46.181", "N -2.302 8.113 46.146", "Ti -3.265 11.001 48.260", "N -3.265 6.190 48.271", "Ti -4.226 9.077 50.367", "N -4.226 4.264 50.373", "Ti -5.188 7.151 52.482", "N -1.338 10.038 52.482", "Ti -6.150 5.226 54.584", "N -2.300 8.113 54.584", "Ti -1.346 10.042 46.184", "N -1.339 5.227 46.161", "Ti -2.299 8.114 48.263", "N -2.303 3.304 48.284", "Ti -3.263 6.188 50.359", "N 0.586 9.075 50.373", "Ti -4.225 4.263 52.482", "N -0.376 7.151 52.482", "Ti -1.338 10.038 54.584", "N -1.338 5.226 54.584", "Ti -2.306 3.307 46.174", "N 1.550 6.188 46.165", "Ti 0.587 9.073 48.261", "N 0.589 4.264 48.280", "Ti -0.374 7.151 50.381", "N -0.375 2.339 50.373", "Ti -1.338 5.226 52.482", "N 2.512 8.113 52.482", "Ti -2.300 3.301 54.584", "N 1.549 6.188 54.584", "Ti 2.517 8.108 46.173", "N -5.186 7.152 46.142", "Ti 1.548 6.187 48.251", "N -6.147 5.226 48.279", "Ti 0.587 4.264 50.379", "N -3.262 11.000 50.373", "Ti -0.376 2.339 52.482", "N -4.225 9.076 52.482", "Ti 2.512 8.113 54.584", "N -5.188 7.151 54.584", "Ti -4.223 9.068 46.177", "N -4.225 4.265 46.152", "Ti -5.189 7.150 48.266", "N -1.340 10.038 48.279", "Ti -6.152 5.225 50.368", "N -2.301 8.113 50.373", "Ti -3.263 11.000 52.482", "N -3.263 6.188 52.482", "Ti -4.225 9.076 54.584", "N -4.225 4.264 54.584", "Ti -3.266 6.192 46.184", "N 0.586 9.075 46.175", "Ti -4.225 4.263 48.262", "N -0.379 7.150 48.282", "Ti -1.337 10.037 50.367", "N -1.339 5.226 50.372", "Ti -2.300 8.113 52.482", "N -2.300 3.301 52.482", "Ti -3.263 6.188 54.584", "N 0.587 9.076 54.584", "Ti -0.383 7.153 46.168", "N -0.375 2.338 46.175", "Ti -1.338 5.227 48.262", "N 2.513 8.112 48.284", "Ti -2.300 3.300 50.382", "N 1.549 6.188 50.369", "Ti 0.587 9.076 52.482", "N 0.587 4.263 52.482", "Ti -0.376 7.151 54.584", "N -0.376 2.339 54.584", "Ti 0.592 4.261 46.172", "N -3.265 10.998 46.151", "Ti -0.376 2.342 48.261", "N -4.224 9.073 48.274", "Ti 2.510 8.113 50.382", "N -5.187 7.150 50.374", "Ti 1.549 6.188 52.482", "N -6.150 5.226 52.482", "Ti 0.587 4.264 54.584", "N -3.263 11.000 54.584"], "doped": ["Si 1.914 4.133 7.824", "Si -3.861 3.785 9.109", "Si -3.864 5.714 10.468", "Si -1.940 1.903 11.827", "Si -1.942 3.828 13.187", "Si -3.867 11.526 14.547", "Si -0.020 1.902 15.908", "Si -1.945 9.603 17.268", "Si 1.914 7.982 7.823", "Si -3.861 7.634 9.109", "Si -3.864 9.564 10.468", "Si -1.939 5.753 11.827", "Si -1.942 7.678 13.187", "Si -0.018 3.827 14.547", "Si -0.020 5.752 15.908", "Si -5.795 5.753 17.268", "Si -1.936 4.133 7.824", "Si -3.861 11.484 9.109", "Si -0.014 1.865 10.468", "Si -1.939 9.603 11.827", "Si -5.791 3.828 13.187", "Si -0.017 7.676 14.547", "Si -0.020 9.601 15.908", "Si 1.904 5.753 17.268", "Si -1.936 7.982 7.823", "Si -0.011 3.785 9.109", "Si -0.014 5.714 10.468", "Si -5.789 5.753 11.827", "Si 1.908 3.829 13.187", "Si -3.867 3.827 14.547", "Si -3.869 5.752 15.908", "Si -1.945 1.903 17.268", "Si -5.786 4.133 7.824", "Si -0.011 7.634 9.109", "Si -0.014 9.564 10.468", "Si 1.910 5.753 11.827", "Si 1.908 7.678 13.187", "Si -3.867 7.676 14.547", "Si -3.869 9.601 15.908", "Si -1.945 5.753 17.268", "H 1.915 5.606 7.621", "H -5.786 7.416 6.451", "H -1.936 1.756 7.620", "H 1.914 7.415 6.450", "H -1.935 3.566 6.451", "H -1.937 5.606 7.621", "H -1.935 9.455 7.619", "H -1.936 7.415 6.450", "H -5.785 5.606 7.621", "H -5.785 3.566 6.451", "Si -5.797 3.829 18.629", "Si -0.023 7.679 19.990", "Si -0.025 9.604 21.350", "Si 1.900 5.756 22.711", "Si 1.897 7.681 24.072", "Si -3.878 7.681 25.434", "Si -3.883 9.606 26.795", "Si -1.953 5.746 28.147", "Si -1.959 7.665 29.505", "Si -0.039 3.824 30.888", "Si 1.902 3.828 18.629", "Si -3.873 3.829 19.989", "Si -3.875 5.754 21.349", "Si -1.951 1.906 22.711", "Si -1.953 3.830 24.073", "Si -3.877 11.531 25.434", "Si -0.026 1.909 26.794", "Si -1.959 9.603 28.157", "Si -5.805 3.831 29.518", "Si -0.037 7.681 30.866", "Si 1.902 7.678 18.628", "Si -3.873 7.679 19.989", "Si -3.876 9.605 21.349", "Si -1.951 5.755 22.711", "Si -1.955 7.681 24.070", "Si -0.025 3.831 25.429", "Si -0.031 5.758 26.785", "Si -5.802 5.762 28.161", "Si 1.884 3.848 29.517", "Si -3.877 3.827 30.877", "Si -1.947 3.829 18.628", "Si 3.826 7.680 19.989", "Si -0.026 1.905 21.349", "Si -1.952 9.605 22.709", "Si -5.804 3.830 24.069", "Si -0.031 7.683 25.428", "Si -0.036 9.607 26.790", "Si 1.887 5.766 28.152", "Si 1.889 7.696 29.508", "Si -3.884 7.691 30.863", "Si -1.947 7.678 18.629", "Si -0.023 3.830 19.989", "Si -0.025 5.755 21.351", "Si -5.800 5.755 22.709", "Si -5.800 7.680 24.070", "Si -3.882 3.832 25.430", "Si -3.882 5.755 26.793", "Si -1.958 1.911 28.144", "Si -1.955 3.825 29.514", "Si 3.812 7.696 30.870", "Si -0.036 5.760 32.227", "Si -5.808 5.708 33.652", "Si -5.758 7.631 34.980", "Si -3.742 3.910 36.446", "Si -2.979 5.889 37.753", "Si -0.044 9.596 32.238", "Si 1.922 5.675 33.552", "Si 1.932 7.553 34.912", "Si -3.852 7.713 36.437", "Si -4.551 9.479 37.886", "Si -3.920 5.766 32.217", "Si -1.977 1.860 33.599", "Si -2.030 3.899 34.803", "Si 3.771 7.578 36.443", "As -0.701 1.988 37.353", "Si -3.857 9.623 32.217", "Si -1.997 5.850 33.539", "Si -1.988 7.781 34.932", "Si -0.118 3.902 36.090", "Si -0.453 5.760 37.467", "Si -0.033 1.899 32.266", "Si -1.955 9.698 33.623", "Si -5.767 3.850 35.141", "Si -0.022 7.676 36.189", "Si -3.143 1.851 37.397", "Ti -3.249 11.101 39.954", "N -3.270 6.152 39.541", "Ti -4.239 9.083 41.890", "N -4.212 4.262 41.937", "Ti -5.175 7.150 44.005", "N -1.335 10.038 44.079", "Ti -2.174 8.195 39.942", "N -2.276 3.312 39.915", "Ti -3.238 6.185 41.916", "N 0.593 9.079 41.999", "Ti -4.227 4.268 44.039", "N -0.368 7.148 44.075", "Ti 0.629 9.086 39.922", "N 0.609 4.200 39.891", "Ti -0.367 7.156 41.973", "N -0.372 2.328 41.988", "Ti -1.336 5.223 44.057", "N 2.512 8.106 44.084", "Ti 1.417 6.214 39.774", "N -6.136 5.211 39.831", "Ti 0.599 4.278 41.970", "N -3.265 11.003 41.942", "Ti -0.365 2.330 44.072", "N -4.227 9.073 44.027", "Ti -5.305 7.079 39.925", "N -1.343 10.053 39.863", "Ti -6.156 5.233 41.965", "N -2.300 8.115 41.921", "Ti -3.262 10.996 44.044", "N -3.256 6.190 44.037", "Ti -4.223 4.166 39.943", "N -0.389 7.230 39.905", "Ti -1.319 10.025 41.973", "N -1.328 5.221 41.951", "Ti -2.300 8.109 44.017", "N -2.295 3.301 44.088", "Ti -1.253 5.138 39.909", "N 2.499 8.095 39.906", "Ti -2.274 3.293 41.998", "N 1.553 6.180 41.911", "Ti 0.597 9.087 44.086", "N 0.593 4.261 44.075", "Ti -0.391 2.319 39.935", "N -4.154 9.096 39.652", "Ti 2.479 8.081 41.982", "N -5.180 7.145 41.911", "Ti 1.549 6.182 44.081", "N -6.146 5.223 44.074", "Ti -6.141 5.226 46.183", "N -2.299 8.112 46.145", "Ti -3.262 11.000 48.258", "N -3.262 6.190 48.271", "Ti -4.225 9.076 50.365", "N -4.225 4.264 50.373", "Ti -5.188 7.151 52.482", "N -1.338 10.038 52.482", "Ti -6.150 5.226 54.584", "N -2.300 8.113 54.584", "Ti -1.342 10.040 46.183", "N -1.335 5.226 46.160", "Ti -2.296 8.113 48.261", "N -2.301 3.303 48.284", "Ti -3.262 6.188 50.358", "N 0.587 9.075 50.373", "Ti -4.225 4.263 52.482", "N -0.376 7.151 52.482", "Ti -1.338 10.038 54.584", "N -1.338 5.226 54.584", "Ti -2.299 3.306 46.176", "N 1.553 6.186 46.162", "Ti 0.589 9.073 48.259", "N 0.590 4.262 48.279", "Ti -0.374 7.150 50.379", "N -0.374 2.339 50.373", "Ti -1.338 5.226 52.482", "N 2.512 8.113 52.482", "Ti -2.300 3.301 54.584", "N 1.549 6.188 54.584", "Ti 2.518 8.105 46.174", "N -5.182 7.151 46.139", "Ti 1.550 6.188 48.251", "N -6.145 5.225 48.278", "Ti 0.588 4.264 50.376", "N -3.261 11.000 50.372", "Ti -0.376 2.339 52.482", "N -4.225 9.076 52.482", "Ti 2.512 8.113 54.584", "N -5.188 7.151 54.584", "Ti -4.219 9.066 46.179", "N -4.222 4.265 46.150", "Ti -5.187 7.149 48.262", "N -1.339 10.037 48.279", "Ti -6.150 5.225 50.367", "N -2.300 8.112 50.372", "Ti -3.263 11.000 52.482", "N -3.263 6.188 52.482", "Ti -4.225 9.076 54.584", "N -4.225 4.264 54.584", "Ti -3.265 6.192 46.185", "N 0.589 9.074 46.173", "Ti -4.222 4.262 48.260", "N -0.377 7.149 48.281", "Ti -1.336 10.037 50.368", "N -1.338 5.226 50.372", "Ti -2.300 8.113 52.482", "N -2.300 3.301 52.482", "Ti -3.263 6.188 54.584", "N 0.587 9.076 54.584", "Ti -0.381 7.149 46.170", "N -0.372 2.336 46.169", "Ti -1.337 5.225 48.262", "N 2.516 8.110 48.283", "Ti -2.299 3.300 50.380", "N 1.550 6.188 50.369", "Ti 0.587 9.076 52.482", "N 0.587 4.263 52.482", "Ti -0.376 7.151 54.584", "N -0.376 2.339 54.584", "Ti 0.597 4.263 46.174", "N -3.262 10.996 46.149", "Ti -0.375 2.340 48.260", "N -4.222 9.072 48.273", "Ti 2.511 8.113 50.382", "N -5.186 7.150 50.373", "Ti 1.549 6.188 52.482", "N -6.150 5.226 52.482", "Ti 0.587 4.264 54.584", "N -3.263 11.000 54.584"]}, "notes_on_the_results": {"warnings": ["In r²SCAN a site about halfway to the interior of Si differs from the like site there by −0.13 eV, so that reference depends on its depth or its neighbours."]}, "run_times": ["r²SCAN relaxation in our DFT code, 25 runs (253 atoms): 793 to 1,713 s each on 16 vCPUs (AMD EPYC).", "search of the dopant's sites with the learned potential PET-MAD (253 atoms): 1,151 s on 16 vCPUs (AMD EPYC).", "r²SCAN single point in our DFT code, 12 runs (253 to 506 atoms): 496 to 1,304 s each on 32 vCPUs (AMD EPYC).", "HSE06 single point in our DFT code, 10 runs (253 atoms): 324 to 860 s each on 32 vCPUs (AMD EPYC).", "r²SCAN single point in our DFT code, 10 runs (253 atoms): 169 to 305 s each on 16 vCPUs (AMD EPYC).", "r²SCAN relaxation in our DFT code, 3 runs (506 atoms): 919 to 1,778 s each on 32 vCPUs (AMD EPYC).", "run in our DFT code that needed a larger machine, 2 runs (506 atoms): 1,116 to 2,173 s each on 32 vCPUs (AMD EPYC).", "r²SCAN single point in our DFT code, 2 runs (506 atoms): 929 to 1,075 s each on 60 vCPUs (AMD EPYC).", "run in our DFT code that needed a larger machine (506 atoms): 1,716 s on 60 vCPUs (Intel Xeon).", "r²SCAN band edges of a bulk crystal in our DFT code, 2 runs (2 atoms): 5 s each on 16 vCPUs (AMD EPYC).", "HSE06 band edges of a bulk crystal in our DFT code (2 atoms): 7 s on 16 vCPUs (AMD EPYC)."]}